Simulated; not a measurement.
{"formula": "Rb2PbSi2O7", "space_group": "C2/c", "property": "refractive index and optical absorption", "method": {"name": "r²SCAN by independent particles, moved to HSE06's gap, without excitons, local fields, phonons or spin–orbit coupling", "program": "dft", "known_error": "In our tests on 54 crystals with direct gaps over 1.2 eV, it missed the refractive index measured below the gap by 3% on average, while Abbe numbers were about a quarter too high, and absorption near the edge was often only half the measured."}, "notes": ["If p, d or f levels of Pb form a band edge, spin–orbit coupling mixes them, which can brighten a weak or forbidden transition, though not one that parity forbids, and can shrink the spread between polarisations.", "The onsets share the error of HSE06's gap. In our tests on 150 semiconductors to which it gave 1 to 4 eV, HSE06 missed the measured gap by 0.3 eV on average, and was up to about 1 eV too narrow in ionic ones.", "The remaining notes are on the crystal's structure and ground state.", "The gap in r²SCAN is typically 20 to 30% too narrow, by our tests."], "structure": {"cell": {"a": 9.806, "b": 5.598, "c": 13.123, "beta": 105.83}, "sites": [["Rb", "8f", 0.153, 0.2104, 0.6788], ["Pb", "4c", 0.25, 0.25, 0], ["Si", "8f", 0.0331, 0.2764, 0.3748], ["O", "4e", 0, 0.1851, 0.25], ["O", "8f", 0.1131, 0.4663, 0.8782], ["O", "8f", 0.1254, 0.0703, 0.4462], ["O", "8f", 0.1243, 0.3129, 0.1083]], "relaxed_in": "r²SCAN", "starting_structure": "a guess, made by putting other elements into another crystal's structure, and relaxing or resizing it with learned potentials"}, "values": {"refractive_index_at_long_wavelengths": 1.76, "electronic_permittivity": 3.09, "refractive_index_at_589_nm": 1.79, "refractive_index_at_589_nm_by_polarisation": {"at 38° from a": 1.78, "along b": 1.8, "at 22° from c": 1.8}, "birefringence_at_long_wavelengths": 0.012, "birefringence_at_589_nm": 0.014, "abbe_number": 31, "onset_of_direct_absorption_at_1_per_μm_eV": 4.25, "onset_above_band_gap_eV": 0.53, "onset_of_direct_absorption_at_10_per_μm_eV": 4.63, "direct_absorption_at_589_nm_per_μm": 0, "efficiency_of_an_ideal_solar_cell_0.5_μm_thick_by_direct_absorption_percent": 0.0}, "ground_state": {"method": "r²SCAN", "program": "dft", "energy_above_hull_meV_per_atom": 9, "magnetic_order": "none"}, "notes_on_the_results": {"notes": ["Every transition is moved up by 1.07 eV, which makes the least direct gap 3.72 eV, as in HSE06. That is also its band gap.", "The transition across r²SCAN's least direct gap, at Γ, is forbidden or nearly so: its Kane energy 2|p|²/m is under 0.01 eV. The first transition at that point whose mean Kane energy is 1 eV or more lies 1.19 eV higher.", "Direct absorption that is under 1 per μm, but can still matter in a thick piece, begins at the least direct gap of 3.72 eV.", "Some polarisation reaches 1 per μm at 4.15 eV, and at 4.37 eV all of them do, a spread of 0.23 eV. The first polarisation lies along a and the last at 29° from c, 76° apart.", "Up to 11 eV, the mean ε₂, smoothed by 0.1 eV, has peaks of 2.3 at 5.0 eV and 3.0 at 9.7 eV."]}, "run_times": {"this_property": ["HSE06 single point (24 atoms, 32 k-points): 34 s on 16 vCPUs (Intel Xeon).", "r²SCAN single point with independent-particle optics (24 atoms, 50 k-points, 156 bands, k·p interpolation between the k-points): 85 s on 4 vCPUs (Intel Xeon).", "r²SCAN single point with independent-particle optics (24 atoms, 50 k-points, 1 k-point for the optics, 39 empty bands): 34 s on 4 vCPUs (Intel Xeon).", "Together these used 17 vCPU-minutes."]}}